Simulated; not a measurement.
{"formula": "CaPdPt2O6", "space_group": "Cmmm", "property": "band gap under pressure", "method": {"name": "r²SCAN, from cells of slightly less and more volume with the shape and atoms relaxed, at 0 K", "program": "dft", "known_error": "In our tests of r²SCAN on nine mostly stiff crystals without moments, the gap's dE/d ln V was on average 1.0 eV from the measured one and its dE/dP 7 meV per GPa, though a soft crystal's error per GPa can be many times that."}, "notes": ["The slopes leave out spin–orbit coupling, which can change them."], "caution": "The crystal's structure or ground state is in some doubt; see the notes after the results.", "structure": {"cell": {"a": 7.23, "b": 10.198, "c": 3.206}, "sites": [["Ca", "2a", 0, 0, 0], ["Pd", "2b", 0.5, 0, 0], ["Pt", "4f", 0.25, 0.25, 0.5], ["O", "4j", 0, 0.1631, 0.5], ["O", "8p", 0.2064, 0.3695, 0]], "relaxed_in": "r²SCAN", "starting_structure": "a guess, made by putting other elements into another crystal's structure, and relaxing or resizing it with learned potentials"}, "values": {"gap_slope_with_pressure_meV_per_GPa": 16.2, "gap_slope_with_log_volume_eV": -3.26, "least_direct_gap_slope_with_log_volume_eV": -3.25, "hydrostatic_bulk_modulus_GPa": 201}, "ground_state": {"method": "r²SCAN", "program": "dft", "energy_above_hull_meV_per_atom": 0, "band_gap_eV": 0.65, "band_gap_with_spin_orbit_eV": 0.66, "magnetic_order": "none"}, "notes_on_the_results": {"notes": ["With 2% less and more volume (steps of 0.02 in ln V), and the shape and atoms relaxed, the pressure changes by +4.21 and −3.84 GPa, which is a bulk modulus of 201 GPa. Each 1% of volume changes a by 0.30%, b by 0.30% and c by 0.39%.", "The r²SCAN gap changes by +67 meV when squeezed and by −64 meV when stretched, so dE/d ln V is −3.26 eV and dE/dP is 16.2 meV per GPa.", "The gap stays direct, so the least direct gap has nearly the same slope.", "The remaining notes are on the crystal's structure and ground state.", "In our tests on compounds of Rh, Ir, Pd, Pt or Au with oxygen or a halogen, so narrow a gap in r²SCAN was typically 45 to 65% narrower than HSE06's, which may itself be too wide."]}, "run_times": {"this_property": ["r²SCAN relaxation in a fixed cell, 6 runs (10 atoms, 300 k-points): from 6 s to 17 s (both of those: 2 steps) on 16 vCPUs (AMD EPYC), summing to 61 s.", "r²SCAN single point with band energies, 3 runs (10 atoms, 180 k-points): from 15 s (bands at 47 k-points) to 17 s (bands at 60 k-points) on 4 vCPUs, summing to 48 s.", "Together these used 19 vCPU-minutes."]}}